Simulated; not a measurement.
{"formula": "Li3AlAs2", "space_group": "Ibam", "property": "electric field gradients and quadrupole couplings", "method": {"name": "r²SCAN", "program": "dft", "known_error": "In our tests on 74 crystals, 83 quadrupole couplings of various elements lay typically 10% from the measured ones, and within 25% four times in five, though small ones can be far off."}, "notes": ["The gradients are for atoms at rest. Vzz is the tensor's principal value of largest size. A coupling is the size of eQVzz/h, for the isotope's tabulated quadrupole moment Q (Stone, IAEA, INDC(NDS)-0833, 2021). A site's number counts its element's sites in the structure's order.", "The remaining notes are on the crystal's structure and ground state.", "The gap in r²SCAN is typically 20 to 30% too narrow, by our tests."], "caution": "Some of these results are doubtful; see the notes after them.", "structure": {"cell": {"a": 5.624, "b": 12.885, "c": 5.904}, "sites": [["Li", "4a", 0, 0, 0.25], ["Li", "8j", 0.2454, 0.1813, 0], ["Al", "4b", 0.5, 0, 0.25], ["As", "8j", 0.2326, 0.3831, 0]], "relaxed_in": "r²SCAN", "starting_structure": "a calculated one, made by putting other elements into a structure from the Materials Project or the Crystallography Open Database and relaxing it with the learned potential PET-OMat"}, "values": {"sites": {"Li1": {"Vzz_1e21_V_per_m2": -0.022, "asymmetry": 0.68, "isotope": "7Li", "quadrupole_coupling_size_MHz": 0.021, "highest_NQR_line_MHz": 0.011}, "Li2": {"Vzz_1e21_V_per_m2": 0.066, "asymmetry": 0.98, "isotope": "7Li", "quadrupole_coupling_size_MHz": 0.064, "highest_NQR_line_MHz": 0.037}, "Al": {"Vzz_1e21_V_per_m2": 0.37, "asymmetry": 0.45, "isotope": "27Al", "quadrupole_coupling_size_MHz": 1.31, "highest_NQR_line_MHz": 0.377}, "As": {"Vzz_1e21_V_per_m2": -7.43, "asymmetry": 0.14, "Vzz_axis": "at 89° to its shortest bond (to Al)", "isotope": "75As", "quadrupole_coupling_size_MHz": 55.9, "highest_NQR_line_MHz": 28.0}}}, "ground_state": {"method": "r²SCAN", "program": "dft", "energy_above_hull_meV_per_atom": 0, "magnetic_order": "none"}, "notes_on_the_results": {"notes": ["Among the atoms of As, Vzz lies along 2 different directions.", "By Löwdin's projections, As's p orbital along the axis of Vzz holds 1.63 electrons, and the two across it 1.39 each on average. These counts move charge from anions to cations, so they compare only between sites with like neighbours, and to about 0.03 electron. In our tests such counts followed large changes of a gradient, but not always those of about 10%.", "Where the asymmetry is near 1, Vzz's sign and axis say little."]}, "run_times": {"this_property": ["r²SCAN single point with electric field gradients (12 atoms, 200 k-points): 20 s on 4 vCPUs (Intel Xeon).", "r²SCAN single point (12 atoms, 200 k-points): 23 s on 4 vCPUs (Intel Xeon).", "Together these used 2.9 vCPU-minutes."]}}